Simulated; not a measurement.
{"material": "amorphous SiO₂/largely crystalline HfO₂ with an oxide layer of 75% Ce and 25% Ac", "family": "dipole layers between amorphous silica and largely crystalline hafnia", "design": {"dopant": "Ac", "codopant": "Ce", "share": 75}, "added_cations_1e14_per_cm2": {"Ac": 1.81, "Ce": 5.44}, "method": "Learned potentials made this structure. NEP89 quenched the two films, and PET-MAD relaxed them, and then, with every mass set to 25 u, melted the middle of the stack at 5000 K, held it at 3200 K for 4.5 ps, cooled it to 1400 K in 9 ps and then to 100 K, and relaxed it. r²SCAN at 500 eV (PAW, Γ point, dipole correction) then relaxed it for up to 12 steps, towards 0.12 eV/Å. Atoms tagged 0 stayed where the potentials put them, and those tagged 2 moved as one body. The undoped stacks' and crystalline oxides' values were calculated beforehand in the DFT code, with the same PAW files. A threshold shift is the vacuum step of a blank, which is the same stack with a layer of HfO₂, less this stack's.", "check_against_measurements": "This method missed its check: for six elements, differences between mean shifts were 0.32 V off, where 0.25 was allowed and predicting no change gives 0.44. That supports a large change's direction, and not its size. The other quantities are unchecked. No measured shift was compared for Ac. No measured shift was compared for Ce.", "limits": "There is no silicon channel, gate metal or fixed charge, and the layer was put at the interface by hand. The potentials have no explicit long-range electrostatics. PET-MAD's energies favour large dipoles more than r²SCAN's do, so it probably exaggerates differences between layers. The slab's free faces can set its gap. The melt's height is fixed by an assumed volume for each oxide, which the added thickness mostly repeats.", "note": "This is one small glass. Its step scatters from glass to glass by 0.6 to 1.2 V, depending on the layer, so only the mean of many is a prediction. A state's shares are as the DFT code divides it among the atoms, and another division would give other shares.", "zero_of_the_shifts": "The blank only adds HfO₂ to HfO₂, which should shift nothing, yet its vacuum step lies 0.26 ± 0.05 V from that of the stack with no layer, for an unknown cause. So the zero of these shifts is unsure by about that much, and those from the blank were mostly more negative than the measured ones.", "threshold_shift_of_all_cells_V": {"mean": -0.595, "standard_error": 0.069, "cells": 121, "mean_from_the_stack_with_no_layer": -0.328}, "r2SCAN": {"vacuum_step_hafnia_less_silica_eV": -1.226, "slab_gap_eV": 1.26, "highest_filled_state_shares": {"Si": 0.0, "O": 0.94, "Hf": 0.04, "Ce": 0.01, "Ac": 0.0}, "lowest_empty_state_shares": {"Si": 0.0, "O": 0.05, "Hf": 0.0, "Ce": 0.95, "Ac": 0.0}, "threshold_shift_V": -0.17, "largest_force_left_eV_per_angstrom": 0.422, "dopants": {"Ac": {"effective_coordination_number": 5.67, "oxygen_bond_angstrom": 2.546, "share_of_its_oxygens_on_Si": 0.33, "share_of_its_oxygens_on_Hf": 0.58}, "Ce": {"effective_coordination_number": 4.79, "oxygen_bond_angstrom": 2.226, "share_of_its_oxygens_on_Si": 0.43, "share_of_its_oxygens_on_Hf": 0.64}}, "Si_O_Si_bridges": 41, "oxygens_on_one_Si": 14, "O_O_bonds": 0}, "structure_from_the_learned_potentials": {"cell_angstrom": [10.5, 10.5, 30.0], "elements": "Si O O Si O O O O O O O O O O Si O O O O Si O Si O Si O O O Si O O Si O Si Si O O O O O Si O O Si Si Si Si Si O O O O O O Si Si O O O Si Si Si Si O O O O O O Si Si O O O O Hf O O Hf Hf O O Hf O O O O O Hf Hf O O Hf Hf O O Hf O O O O O Hf O O O Hf Hf Hf O O Hf O O O Hf O O O O O O O O Hf O Hf Hf Hf Hf O O O O O O O O Hf Hf Hf Hf O O O O O O Ce O O Ac Ac O O Ce Ce O Ce Ce O O O Ce O O O O", "tags": "10011111001101001000000010101101100110010001010000011001001111001111100122122122222111111222112121112121222112121222112211221121211122121222111111111111111111111111111", "positions_angstrom": [[5.578, 5.247, 10.123], [6.033, 1.217, 6.505], [3.886, 8.082, 8.821], [1.364, 2.692, 13.122], [0.56, 2.188, 11.801], [10.018, 7.903, 11.376], [10.428, 0.748, 9.527], [7.836, 2.358, 11.638], [4.447, 2.524, 8.231], [1.002, 2.716, 5.468], [1.396, 1.809, 14.458], [9.091, 9.671, 13.15], [8.086, 0.843, 8.19], [1.619, 7.681, 10.001], [3.244, 1.565, 8.761], [6.092, 9.52, 8.037], [0.561, 4.01, 13.68], [9.304, 9.105, 8.239], [6.905, 5.936, 6.233], [1.547, 9.244, 6.072], [5.449, 5.414, 8.484], [9.769, 4.477, 8.7], [0.288, 3.91, 7.6], [2.596, 6.413, 6.195], [0.906, 8.521, 13.655], [10.462, 9.365, 5.792], [8.198, 10.186, 10.498], [6.982, 0.121, 7.207], [0.967, 5.91, 12.004], [4.526, 4.208, 10.85], [2.14, 1.703, 6.083], [9.754, 6.229, 14.087], [5.25, 8.098, 11.642], [4.805, 9.402, 9.008], [7.857, 9.764, 6.139], [9.134, 3.387, 9.668], [5.124, 3.86, 13.501], [8.753, 5.523, 8.01], [1.642, 5.239, 5.597], [0.486, 6.758, 10.701], [5.622, 3.816, 6.332], [9.032, 7.354, 6.176], [8.516, 5.862, 6.446], [10.449, 9.095, 12.446], [4.952, 2.414, 6.681], [0.965, 1.011, 10.749], [9.152, 8.893, 6.604], [4.192, 6.049, 6.175], [2.104, 0.169, 5.531], [2.278, 7.878, 5.49], [9.487, 4.816, 5.585], [2.437, 1.531, 10.188], [0.928, 10.161, 11.652], [5.515, 5.344, 6.848], [2.284, 7.912, 8.572], [5.265, 9.389, 10.569], [2.138, 6.531, 7.75], [2.01, 1.713, 7.719], [9.054, 10.455, 9.16], [4.456, 3.211, 12.171], [10.309, 5.258, 12.947], [8.269, 3.765, 11.005], [3.814, 0.082, 8.599], [1.738, 9.137, 7.675], [0.01, 5.615, 9.666], [9.078, 4.701, 12.044], [5.452, 6.717, 10.819], [6.557, 6.975, 17.706], [5.235, 6.995, 16.754], [0.465, 4.179, 6.01], [3.65, 2.209, 5.733], [5.599, 7.564, 15.253], [7.362, 10.114, 24.466], [2.114, 3.103, 24.483], [10.218, 8.541, 20.196], [2.114, 10.108, 24.471], [4.557, 6.6, 24.532], [2.717, 8.617, 20.53], [5.986, 3.104, 22.992], [9.801, 3.107, 24.529], [7.361, 3.111, 24.459], [0.741, 10.109, 22.999], [9.803, 6.61, 24.523], [3.422, 2.669, 19.991], [1.544, 8.803, 16.31], [10.378, 3.502, 18.464], [5.072, 4.807, 19.488], [6.797, 0.975, 16.889], [10.17, 4.577, 20.16], [2.114, 6.61, 24.482], [4.558, 3.098, 24.527], [0.743, 3.11, 23.008], [3.49, 4.842, 20.604], [2.258, 3.564, 17.037], [10.127, 4.858, 22.714], [6.875, 4.753, 20.338], [2.15, 8.356, 22.519], [3.805, 9.935, 19.555], [6.11, 10.495, 20.79], [8.883, 7.947, 16.033], [7.398, 8.358, 22.514], [0.275, 7.495, 15.387], [10.125, 8.36, 22.708], [1.963, 4.909, 19.319], [2.153, 4.861, 22.526], [8.656, 8.359, 24.096], [3.406, 1.351, 24.105], [7.874, 1.42, 20.517], [8.624, 3.304, 20.654], [7.4, 4.866, 22.51], [4.865, 1.306, 19.623], [4.557, 10.101, 24.53], [0.846, 3.12, 20.865], [9.803, 10.109, 24.522], [8.653, 1.358, 24.093], [7.397, 1.359, 22.508], [5.95, 2.657, 16.07], [8.445, 5.389, 19.244], [10.126, 1.362, 22.709], [4.87, 1.352, 22.708], [6.56, 9.703, 17.967], [8.19, 3.123, 14.391], [4.875, 4.855, 22.717], [3.406, 8.35, 24.105], [6.054, 2.897, 20.954], [8.604, 6.448, 17.498], [8.653, 4.858, 24.097], [2.824, 9.868, 17.536], [5.988, 10.104, 22.997], [4.39, 1.056, 17.679], [8.667, 1.264, 16.787], [1.647, 0.915, 17.959], [2.15, 1.363, 22.52], [4.874, 8.352, 22.714], [3.464, 6.804, 20.635], [7.363, 6.61, 24.476], [8.789, 10.121, 20.349], [0.744, 6.609, 23.005], [5.992, 6.605, 23.002], [3.409, 4.852, 24.11], [1.69, 2.687, 18.877], [8.846, 7.977, 18.88], [6.754, 1.752, 18.858], [0.17, 6.624, 20.857], [6.674, 0.071, 14.942], [4.578, 5.51, 16.579], [6.504, 8.586, 12.559], [6.825, 8.609, 19.629], [2.903, 3.026, 12.706], [8.204, 4.811, 16.461], [9.983, 2.972, 16.031], [3.647, 2.236, 15.525], [1.033, 9.862, 20.952], [5.113, 1.736, 11.933], [6.953, 0.512, 11.983], [7.482, 8.765, 14.554], [2.158, 6.516, 15.214], [2.436, 5.853, 17.284], [6.76, 4.293, 14.925], [6.384, 6.635, 20.901], [1.494, 8.364, 18.995], [3.952, 7.895, 17.292], [3.208, 8.421, 14.557], [7.032, 4.655, 10.478], [3.928, 8.113, 12.556], [3.54, 10.245, 15.587], [0.161, 6.21, 17.042]]}, "structure_after_r2SCAN": {"cell_angstrom": [10.5, 10.5, 30.0], "elements": "Si O O Si O O O O O O O O O O Si O O O O Si O Si O Si O O O Si O O Si O Si Si O O O O O Si O O Si Si Si Si Si O O O O O O Si Si O O O Si Si Si Si O O O O O O Si Si O O O O Hf O O Hf Hf O O Hf O O O O O Hf Hf O O Hf Hf O O Hf O O O O O Hf O O O Hf Hf Hf O O Hf O O O Hf O O O O O O O O Hf O Hf Hf Hf Hf O O O O O O O O Hf Hf Hf Hf O O O O O O Ce O O Ac Ac O O Ce Ce O Ce Ce O O O Ce O O O O", "tags": "10011111001101001000000010101101100110010001010000011001001111001111100122122122222111111222112121112121222112121222112211221121211122121222111111111111111111111111111", "positions_angstrom": [[5.651, 5.218, 10.099], [6.033, 1.217, 6.505], [3.886, 8.082, 8.821], [1.497, 2.626, 13.015], [0.593, 2.16, 11.746], [10.024, 7.807, 11.364], [10.47, 0.746, 9.457], [7.56, 2.533, 11.59], [4.447, 2.524, 8.231], [1.002, 2.716, 5.468], [1.621, 1.622, 14.254], [9.153, 9.522, 13.17], [8.086, 0.843, 8.19], [1.631, 7.651, 10.004], [3.244, 1.565, 8.761], [6.092, 9.52, 8.037], [0.665, 3.888, 13.673], [9.304, 9.105, 8.239], [6.905, 5.936, 6.233], [1.547, 9.244, 6.072], [5.449, 5.414, 8.484], [9.769, 4.477, 8.7], [0.288, 3.91, 7.6], [2.596, 6.413, 6.195], [0.994, 8.404, 13.564], [10.462, 9.365, 5.792], [8.309, 10.278, 10.577], [6.982, 0.121, 7.207], [1.025, 5.79, 11.949], [4.783, 4.008, 10.807], [2.14, 1.703, 6.083], [9.809, 6.18, 13.98], [5.335, 8.078, 11.536], [4.805, 9.402, 9.008], [7.857, 9.764, 6.139], [9.157, 3.358, 9.665], [5.223, 3.82, 13.494], [8.753, 5.523, 8.01], [1.642, 5.239, 5.597], [0.52, 6.701, 10.691], [5.622, 3.816, 6.332], [9.032, 7.354, 6.176], [8.516, 5.862, 6.446], [10.504, 9.003, 12.405], [4.952, 2.414, 6.681], [0.983, 0.969, 10.701], [9.152, 8.893, 6.604], [4.192, 6.049, 6.175], [2.104, 0.169, 5.531], [2.278, 7.878, 5.49], [9.487, 4.816, 5.585], [2.466, 1.502, 10.193], [0.902, 10.108, 11.589], [5.515, 5.344, 6.848], [2.284, 7.912, 8.572], [5.345, 9.374, 10.524], [2.138, 6.531, 7.75], [2.01, 1.713, 7.719], [9.065, 10.467, 9.162], [4.608, 3.08, 12.166], [10.413, 5.136, 12.934], [8.265, 3.806, 10.952], [3.814, 0.082, 8.599], [1.738, 9.137, 7.675], [0.007, 5.579, 9.672], [9.1, 4.532, 12.159], [5.354, 6.643, 10.803], [6.677, 6.459, 17.307], [5.294, 6.564, 16.45], [0.465, 4.179, 6.01], [3.65, 2.209, 5.733], [5.602, 7.178, 14.955], [7.552, 9.662, 24.185], [2.304, 2.65, 24.202], [10.385, 8.065, 19.86], [2.304, 9.655, 24.19], [4.747, 6.148, 24.251], [2.884, 8.208, 20.252], [6.176, 2.651, 22.71], [9.991, 2.654, 24.248], [7.551, 2.658, 24.178], [0.931, 9.656, 22.718], [9.993, 6.158, 24.242], [3.597, 2.301, 19.832], [1.682, 8.672, 16.138], [10.577, 3.091, 18.189], [5.261, 4.353, 19.218], [6.914, 0.483, 16.666], [10.319, 4.138, 19.884], [2.304, 6.158, 24.2], [4.747, 2.645, 24.246], [0.933, 2.657, 22.727], [3.699, 4.447, 20.371], [2.422, 3.259, 16.854], [10.316, 4.405, 22.433], [7.058, 4.281, 20.052], [2.34, 7.903, 22.238], [3.924, 9.616, 19.34], [6.308, 10.038, 20.518], [8.948, 7.664, 15.94], [7.588, 7.905, 22.233], [0.389, 7.372, 15.319], [10.315, 7.907, 22.427], [2.126, 4.512, 19.139], [2.343, 4.408, 22.245], [8.846, 7.906, 23.815], [3.596, 0.898, 23.823], [8.089, 0.929, 20.247], [8.787, 2.846, 20.381], [7.59, 4.413, 22.229], [5.062, 0.949, 19.466], [4.747, 9.648, 24.249], [0.987, 2.673, 20.591], [9.993, 9.656, 24.241], [8.843, 0.906, 23.812], [7.587, 0.906, 22.227], [6.311, 2.238, 15.745], [8.58, 4.86, 18.876], [10.315, 0.909, 22.428], [5.06, 0.899, 22.427], [6.552, 9.198, 17.645], [8.449, 2.016, 13.998], [5.065, 4.402, 22.436], [3.596, 7.898, 23.824], [6.227, 2.432, 20.674], [8.714, 5.934, 17.168], [8.843, 4.405, 23.815], [3.053, 9.647, 17.338], [6.178, 9.651, 22.716], [4.556, 0.801, 17.511], [8.794, 0.518, 16.637], [1.757, 0.615, 17.66], [2.34, 0.91, 22.239], [5.064, 7.899, 22.433], [3.692, 6.416, 20.327], [7.553, 6.157, 24.194], [8.971, 9.649, 20.025], [0.934, 6.156, 22.724], [6.182, 6.152, 22.721], [3.599, 4.399, 23.829], [1.91, 2.33, 18.673], [8.9, 7.425, 18.664], [6.944, 1.276, 18.608], [0.299, 6.17, 20.57], [6.771, -0.379, 14.686], [4.546, 5.125, 16.334], [6.672, 8.385, 12.398], [6.946, 8.133, 19.354], [3.007, 3.034, 12.572], [8.566, 4.311, 15.946], [10.245, 2.145, 15.902], [3.908, 2.101, 15.345], [1.18, 9.385, 20.671], [5.237, 1.567, 12.218], [7.298, 0.51, 12.33], [7.564, 8.242, 14.38], [2.172, 6.334, 15.055], [2.496, 5.511, 17.102], [7.276, 3.595, 14.382], [6.595, 6.178, 20.597], [1.67, 7.891, 18.73], [4.079, 7.527, 17.051], [3.316, 8.194, 14.426], [7.21, 4.904, 10.415], [4.024, 8.188, 12.459], [3.76, 10.008, 15.432], [0.265, 5.989, 16.902]]}, "run_times": ["melt and quench of 2 cells with the learned potential PET-MAD, 64 runs (167 atoms): 2,176 to 5,663 s each on 4 vCPUs (AMD EPYC, Intel Xeon).", "r²SCAN relaxation, 126 runs (167 atoms): 623 to 8,731 s each on 16 vCPUs (AMD EPYC, Intel Xeon).", "HSE06 single point, 4 runs (167 atoms): 1,169 to 1,828 s each on 16 vCPUs (AMD EPYC, Intel Xeon).", "r²SCAN relaxation, with no result as it passed its time limit: 21,604 s on 16 vCPUs (Intel Xeon)."]}